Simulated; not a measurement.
{"formula": "Dy2ZnS4", "space_group": "Pnma", "property": "point defect", "of": {"defect": "Dy vacancy", "site": ["Dy", "4c", 0.2336, 0.25, 0.4939]}, "method": {"name": "HSE06 supercell at one k-point, with the atoms held where r²SCAN left them after a search in PBEsol, and corrected for its size", "program": "VASP 6.6.1, with our DFT code for the band gap and the permittivities, and pydefect 0.10.1 for the correction", "known_error": "This sort of defect wasn't checked systematically, but donors' levels deeper than 0.1 eV were 0.3 eV from measured ones on average, and anion vacancies' 0.5 eV; it binds localised holes less deeply than our study in r²SCAN, by up to 2 eV in the widest gaps."}, "notes": ["At a charge of −1 or above, the vacancy's holes can bond the anions around it in many ways. So further starting structures brought those anions together, or moved one towards the empty site. The most promising new structures, if any, were also relaxed in r²SCAN, and count where it finds them clearly lower. A still lower one isn't ruled out.", "The remaining notes are on the crystal's structure and ground state.", "Dy is calculated as trivalent, with its 4f electrons held in the core, so their moment and levels are left out. Its PAW file is pslibrary's, regenerated with an added f projector that was set by agreement with VASP.", "The gap in r²SCAN is usually too narrow, but the 4f levels that are left out, above all Pr's and Tb's, can really lie inside a wide gap, and make the real one narrower still."], "caution": "Some of these results are doubtful; see the notes after them.", "structure": {"cell": {"a": 13.49, "b": 7.879, "c": 6.301}, "sites": [["Dy", "4a", 0, 0, 0], ["Dy", "4c", 0.2336, 0.25, 0.4939], ["Zn", "4c", 0.4081, 0.25, 0.911], ["S", "4c", 0.069, 0.25, 0.7419], ["S", "4c", 0.4098, 0.25, 0.2731], ["S", "8d", 0.1681, 0.5154, 0.2454]], "relaxed_in": "r²SCAN", "starting_structure": "a calculated one from the Materials Project"}, "values": {"host_band_gap_eV": 3.32, "stable_charges": null, "transition_levels": [{"charges": "+3/+1", "above_valence_band_eV": null, "below_conduction_band_eV": null}, {"charges": "+1/-3", "above_valence_band_eV": 1.32, "below_conduction_band_eV": 2.0}]}, "ground_state": {"method": "r²SCAN", "program": "our DFT code", "energy_above_hull_meV_per_atom": 19, "magnetic_order_without_4f_moments": "none"}, "notes_on_the_results": {"notes": ["Charges from +3 to −3 were calculated, in a supercell of 56 atoms whose images lie 10.1 Å apart. There, at one mean-value k-point, away from Γ, VASP relaxed 58 defect structures with PBEsol, and then, with r²SCAN, the best at each charge that the defect held. A relaxation stops, often at its first step in the second functional, once it is predicted to gain under 4 meV more in the first or 8 meV in the second, and that gain is counted. One that runs out of steps may have up to 50 meV left. The size correction (after Kumagai and Oba) uses a static permittivity of 12.2 to 14.8 by axis. Of two sites it is on the one that is lowest at a charge of −3, by 0.18 eV in PBEsol. Its other charges were started only there, and on another site its levels may differ.", "VASP then ran HSE06 on seven of the defect's structures and on the perfect cell, with the atoms held. Those are the states that were stable in r²SCAN or might become so, and the hybrid hasn't tested any other charge. The valence-band top is the perfect cell's highest level, moved by r²SCAN's step from its k-point to the true top, and the gap of 3.3 eV is HSE06's by our DFT code. The 4f electrons of Dy are held in the core, so any band edge, level or trapping that they would bring is left out.", "As the Fermi level rises through the gap, the defect's charge seems to go from +3 to +1, then −3. (+3/+1) isn't settled: at a charge of +2, its electron might trap itself in so polar a crystal, and no distortion that would trap it was calculated. Whatever that state's energy, the charges +3 and +1 cross 0.28 eV above the valence-band top and 3.04 eV below the conduction-band bottom. The charge of +1 may not be stable at all, since the state at a charge of +2 may lie lower. (+1/−3) lies 1.32 eV above the valence-band top and 2.00 eV below the conduction-band bottom. It takes more than one electron at once (negative U), and there the charge 0 lies 0.32 eV higher, −1 lies 0.01 eV higher and −2 lies 0.21 eV higher.", "Counting from the valence-band top, the study from r²SCAN's energies, in the same gap, has (+3/+1) unsettled at 0.31 eV; (+1/−2) at 1.15 eV; (−2/−3) at 1.38 eV. That study's energy at a charge of −2 isn't plain r²SCAN's, whose self-interaction tends to spread a carrier. The trapped hole's energy is taken from its orbital, as calculated in the same structure without that carrier.", "At a charge of −3, its 6 nearest S (at first 2.71 to 2.77 Å away) move by up to 0.2 Å outwards. At a charge of +1, one S atom nearby moves 2.3 Å, into the empty site, and then has 2 S at 2.09 to 2.14 Å. At a charge of +3, one S atom nearby moves 3.2 Å, into the empty site, and then has 3 S at 1.98 to 2.33 Å.", "With self-interaction taken out, the study in r²SCAN traps a hole 1.38 eV from the valence-band top, at a charge of −2. Methods can differ by half an eV or more on such a carrier, even on one structure.", "At a charge of +3 it has in effect become S on Dy's site beside a vacancy of S. No barrier to that change was calculated, so a plain vacancy may persist, with other levels. Only the nearest neighbours are listed, so longer bonds may be left out.", "The study in r²SCAN has these doubts, which the hybrid hasn't tested. With the Fermi level at the valence-band top, Zn on Dy's site and a distant vacancy of Zn together cost 0.8 eV less, so there this vacancy may turn into such a pair.", "HSE06 often makes so wide a gap too narrow, by a few tenths of an eV or, in the widest, by over 2 eV, so levels may lie further from one edge or both than is given, and one just inside the true gap may be missed.", "The remaining notes are on the crystal's structure and ground state.", "Learned potentials relaxed some other structures of this formula and put them higher, and DFT didn't calculate them, so one may still be lower."]}, "run_times": {"this_property": ["Our DFT code, r²SCAN single point (28 atoms, 18 k-points): 33 s on 4 vCPUs (Intel Xeon).", "Our DFT code, HSE06 single point (28 atoms, 18 k-points): 2.7 min on 32 vCPUs (Intel Xeon).", "Our DFT code, r²SCAN single point with band energies (28 atoms, 32 k-points, bands at 4 k-points): 10 s on 16 vCPUs (AMD EPYC).", "Our DFT code, r²SCAN DFPT Γ-point phonons, permittivity and Born charges with their ground state (28 atoms, 24 k-points, 192-point k-mesh for the field's response in a reduced basis): 13 min on 16 vCPUs (AMD EPYC).", "pydefect, finite-size charge corrections, 75 runs: 2 to 4 s each on 4 vCPUs, summing to 3.0 min.", "Its runs, timed or not, include those on the perfect crystal, and the semilocal search for the defect's structures."]}}